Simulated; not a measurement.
{"formula": "AcIrBeN", "space_group": "P4/nmm", "property": "orbital make-up of the electronic states", "method": {"name": "r²SCAN, with Löwdin's projections of the states", "program": "our DFT code", "known_error": "In our tests on 61 crystals, our DFT code and VASP agreed within 0.05 eV on a centre and 1 point on a share nine times in ten, but another choice of orbitals often changes a share by 10 to 60% of itself, and typically moves a centre by 0.1 eV, or by 0.3 for an early metal's d and 0.7 for a metal's p."}, "notes": ["Our DFT code projects the states on free atoms' orbitals, made orthogonal by Löwdin's method, and our own script averages over energy, so counts and shares are approximate.", "A shell's centre is the mean energy of the middle 80% of its filled states, over all its element's atoms, and its marks are the means around their 10% and 90% points. Its count includes its share of the bonds, so a formally empty shell has one too.", "What a shell has below the lowest energy that is counted, as in the 2s bands of N, O and F, is left out, so its count can be short.", "Energies are from the Fermi level, and states are counted down to −12 eV. A shell may have gaps between its marks, so its centre is a mean and needn't be a level. Weight in a distant band can pull a mark far out, and the centre too.", "Densities of states are of both spins, and are converged to about 5%, except beside narrow peaks and in dips. Those at the Fermi level are averaged over about 0.1 eV, so beside a steep edge they take in its tail.", "The rest of the states lies in shells that aren't named, such as most elements' outer s, or in no orbital, as between the atoms. Most metals' empty p shells aren't projected on, so their neighbours' counts and shares take in part of that weight.", "The d shell of Ac is wide enough to take in part of the neighbours' states, so its weight in the filled states and at the Fermi level can be too high.", "The f shell of Ac is empty in the free atom, so its count is mixed in from other states, and its weight in the filled states and at the Fermi level depends much on the projection.", "These states are calculated without spin–orbit coupling, which would split Ir 5d."], "values": {"filled_shells": {"Ac 6d": {"electrons_per_atom": 1.4, "centre_eV": -2.74, "lower_mark_eV": -5.0, "upper_mark_eV": -1.2}, "Ac 5f": {"electrons_per_atom": 0.4, "centre_eV": -2.44, "lower_mark_eV": -5.2, "upper_mark_eV": -1.0}, "Ir 5d": {"electrons_per_atom": 7.9, "centre_eV": -2.45, "lower_mark_eV": -4.7, "upper_mark_eV": -0.5}, "N 2p": {"electrons_per_atom": 3.9, "centre_eV": -2.24, "lower_mark_eV": -3.9, "upper_mark_eV": -1.1}}, "states_at_the_fermi_level_per_eV_per_atom": 0.27, "mean_states_per_eV_per_atom_in_ranges_from_the_fermi_level": {"−1.5 to 0 eV": 0.71, "−0.3 to 0 eV": 0.42, "0 to 0.3 eV": 0.22, "0 to 1.5 eV": 0.25}, "shares_at_the_fermi_level_percent": {"Ir 5d": 72, "Ac 6d": 5, "N 2p": 4, "Ac 5f": 2, "the rest": 18}, "states_at_the_fermi_level_per_eV_per_atom_of_its_element": {"Ac 6d": 0.051, "Ac 5f": 0.016, "Ir 5d": 0.77, "N 2p": 0.04}}, "structure": {"origin_choice": 2, "cell": {"a": 3.903, "c": 8.361}, "sites": [["Ac", "2c", 0.25, 0.25, 0.3312], ["Ir", "2a", 0.75, 0.25, 0], ["Be", "2c", 0.25, 0.25, 0.8396], ["N", "2c", 0.25, 0.25, 0.6444]], "relaxed_in": "r²SCAN", "starting_structure": "a calculated one from the Alexandria database"}, "ground_state": {"method": "r²SCAN", "program": "our DFT code", "energy_above_hull_meV_per_atom": 0, "magnetic_order": "none"}, "notes_on_the_results": {"notes": ["Within 1.5 eV of the Fermi level the density of states, per eV and atom and averaged over about 0.1 eV, is highest (1.44) at −1.40 eV. Within 1.5 eV of the Fermi level it is lowest (0.22) at +0.20 eV.", "The remaining notes are on the crystal's structure and ground state.", "Spin–orbit coupling takes the ground state's density of states at the Fermi level from 0.27 to 0.33 per eV per atom."]}, "run_times": {"this_property": ["Our DFT code, r²SCAN single point with density of states (8 atoms, 405 k-points, 2,312-point k-mesh for the density of states): 17 s on 16 vCPUs (Intel Xeon)."]}}